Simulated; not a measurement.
{"step": "cyclo[C(CHC)CHCCHCHCH]* + O* → cyclo[C(CHC)CCCHCHCH]* + OH*", "face": "Ru(0001)", "about": "Part of a network of reactions for the thermal atomic layer deposition of Ru on itself. The slab was cut from the crystal at rev-vdW-DF2's lattice (a = 2.711, c = 4.276 Å), and is 6.4 Å thick, with its lowest 50% of atoms held. In rev-vdW-DF2's tests of this slab with Cl, CO and an adatom, a finer k-mesh than the energies' moved an energy of adsorption by up to 0.01 eV (0.5%), a wider cell (where the site was the same) by 0.01 eV (0.6%), and more held layers by 0.07 eV (3.3%), where the percentages are of those energies' mean size.", "method": "Plane-wave PAW DFT in our DFT code. rev-vdW-DF2 made the structures and vibrations, from starts that learned potentials proposed, and r²SCAN+rVV10, optB88-vdW and RPBE are single points on those structures. optB88-vdW is close kin to rev-vdW-DF2, so their agreement shows little, and RPBE has no dispersion, so it binds large fragments too weakly. A star marks what is adsorbed. Each fragment is alone in its cell on a clean face, where a film that grows is crowded and rough. Energies are electronic, with no zero-point energy unless they say so. The slab is Ru64, with its lowest 32 atoms held, in a cell of 1.02 nm² by 25 Å, with a dipole correction. Its k-mesh is 2×2 shifted for structures and 3×3 shifted for energies, which are extrapolated from a Gaussian smearing of 0.2 eV. Each energy had a search for lower electronic states. rev-vdW-DF2's also tested for a magnet, and the other methods have spin only where it found one. Wavenumbers are with the slab held still, so by the reduced mass the stretch of a bond to one of its atoms is too low, by up to about half where that atom is much the lighter. Reactants and products are each at their lowest found, and apart, from runs that aren't among those timed here. Atoms count as bonded within 1.22 times the sum of their covalent radii plus 0.1 Å, and hollows of different stacking aren't told apart.", "search": "The learned potential PET-MAD began 18 scans and 40 guesses with the bonds half made, and refined the lowest, which it also tried at 24 other places. Another learned potential climbed from 32 copies of the lowest tops. DFT tried 3 of the lowest paths, and a lower one may exist. Moves between sites and conformers are taken to be faster than the step. One calculator jumped between all these structures, which is the likely cause of any warning on its trajectory's energy.", "known_errors": ["Against 15 barriers of small molecules on Ru, Rh, Ir and NiAl, derived from measurements (three are those of functionals that match molecular beams, one of them RPBE), the mean absolute error was 0.41 eV (46% of the mean size) in rev-vdW-DF2, 0.50 (55%) in r²SCAN+rVV10, 0.35 (39%) in optB88-vdW and 0.16 (18%) in RPBE. On average rev-vdW-DF2 put the 7 from the gas 0.56 eV (77%) too low, the 5 splittings on the surface 0.29 eV (31%) too low and the 3 recombinations 0.28 eV (22%) too high. In rev-vdW-DF2, 29 differences between them of over 0.2 eV (0.87 on average) were 58% off, and 86% had the right sign. So rev-vdW-DF2 missed our pass mark (0.2 eV and 25%, with differences under 50% off and 85% right in sign). RPBE met it. Trends between faces are barely tested. No measured case had a halogen, a precursor or a large ligand, or was on Mo or a silicide.", "A random 162 steps were searched again on PET-MAD alone, about three times as hard and from another seed. In rev-vdW-DF2 its top was over 0.1 eV lower (about 14% of a typical barrier) in 24, and that much higher in 11. Only 10 of the lower ones were converged saddles that lead to the products, and those were at most 0.5 eV lower.", "As a test of the program alone, VASP made r²SCAN+rVV10 single points on the same structures for 1099 steps of smaller fragments without spin. Its barriers differed from our DFT code's by a mean 0.004 eV (0.6% of their mean size), and by at most 0.03."], "outcome": "The top is a saddle that was converged on DFT's forces, with a negative curvature along its mode. DFT relaxations from its two sides gave the structures before and after it. Those could stop at 0.05 eV/Å, so either may be a shelf and no true minimum.", "top_above_the_reactants_eV": {"r²SCAN+rVV10": 2.32, "optB88-vdW": 2.07, "RPBE": 1.73}, "reaction_energy_eV": {"rev-vdW-DF2": 0.95, "r²SCAN+rVV10": 1.05, "optB88-vdW": 0.81, "RPBE": 0.46, "range": "0.59 eV, 72% of their mean size (0.24 eV without RPBE)", "signs": "agree"}, "rates": {"about": "By transition-state theory, at kT/h over the highest in free energy of the top and the two sides, with no tunnelling, diffusion or count of equivalent paths. Where two fragments meet, a constant is per site, and is to be multiplied by both coverages. The adsorbate's atoms vibrate harmonically on a rigid slab, with imaginary modes and those under 50 cm⁻¹ raised to that, which understates the entropy of what is loosely bound.", "°C": [200, 300, 400], "forward": {"rev-vdW-DF2_zero_point_change_to_the_top_eV": -0.12, "rev-vdW-DF2_prefactor_over_the_top_at_300_°C_per_s": "8.9e+13", "log10_rate_constant_per_s": {"rev-vdW-DF2": [-7.8, -3.9, -1.2], "r²SCAN+rVV10": [-9.6, -5.4, -2.4], "optB88-vdW": [-6.9, -3.2, -0.6], "RPBE": [-3.3, -0.2, 2.0], "range": [6.3, 5.2, 4.4], "range_without_RPBE": [2.7, 2.2, 1.8]}}, "backward": {"rev-vdW-DF2_zero_point_change_to_the_top_eV": -0.13, "rev-vdW-DF2_prefactor_over_the_top_at_300_°C_per_s": "5.5e+12", "log10_rate_constant_per_s": {"rev-vdW-DF2": [1.3, 3.3, 4.7], "r²SCAN+rVV10": [0.6, 2.7, 4.2], "optB88-vdW": [0.7, 2.8, 4.3], "RPBE": [0.5, 2.7, 4.2], "range": [0.8, 0.6, 0.5], "range_without_RPBE": [0.7, 0.6, 0.5]}}}, "in_rev-vdW-DF2": {"apart": {"cyclo[C(CHC)CHCCHCHCH]*": "C to 3 Ru (×2); C to 1 Ru (×5)", "O*": "O to 3 Ru", "cyclo[C(CHC)CCCHCHCH]*": "C to 3 Ru; C to 1 Ru; C to 2 Ru (×2)", "OH*": "O to 3 Ru"}, "along_the_path": {"before": {"eV_against_the_top_on_the_structures_mesh": -0.74, "parting_C5–H6_Å": 1.14, "forming_H6–O14_Å": 2.19, "bonded": "C to 3 Ru (×2); C to 1 Ru; C to 2 Ru; H to 1 Ru; O to 3 Ru"}, "top": {"eV_against_the_top_on_the_structures_mesh": 0.0, "parting_C5–H6_Å": 1.56, "forming_H6–O14_Å": 1.38, "bonded": "C to 3 Ru; C to 1 Ru; C to 2 Ru (×2); H to 1 Ru; O to 3 Ru"}, "after": {"eV_against_the_top_on_the_structures_mesh": -1.14, "parting_C5–H6_Å": 4.43, "forming_H6–O14_Å": 0.97, "bonded": "C to 3 Ru; C to 1 Ru; C to 2 Ru (×2); O to 3 Ru"}}, "at_the_top": {"bonds_to_the_slab_Å": {"C1–Ru(s)": [1.96, 2.04, 2.09], "C2–Ru(s)": [2.38], "C5–Ru(s)": [2.13, 2.23], "H6–Ru(s)": [1.78], "C7–Ru(s)": [2.05, 2.49], "O14–Ru(s)": [2.02, 2.11, 2.19]}, "own_bonds_Å": {"C1–C2": 1.42, "C2–C4": 1.45, "C4–C5": 1.44, "C5–C7": 1.42, "C7–C8": 1.42, "C8–C10": 1.41, "C4–C12": 1.4, "C10–C12": 1.4}, "bader_charge_e": -1.6, "bader_charges_e": {"C1": -0.48, "C2": -0.08, "C4": -0.0, "C5": -0.33, "C7": -0.26, "C8": -0.03, "C10": -0.01, "C12": -0.01, "O14": -0.88}, "work_function_eV": {"clean": 5.3, "with_it": 4.57}, "d_band_centre_of_the_bonded_atoms_when_clean_eV": -1.46, "largest_move_of_a_slab_atom_Å": 0.16, "wavenumbers_cm-1": "1484i 66 132 155 172 208 262 296 307 322 414 422 456 493 514 548 636 666 683 729 786 835 849 876 942 955 1031 1078 1128 1150 1215 1269 1302 1345 1372 1472 1479 1508 3063 3070 3076 3090", "structure_Å": "C1 0.00 0.00 1.30; C2 -0.35 0.93 2.32; H3 0.40 1.37 2.98; C4 -1.76 0.96 2.65; C5 -2.57 0.16 1.76; H6 -2.02 -1.30 1.80; C7 -3.99 0.15 1.79; C8 -4.63 0.85 2.84; H9 -5.72 0.82 2.96; C10 -3.84 1.56 3.77; H11 -4.34 2.09 4.58; C12 -2.44 1.65 3.66; H13 -1.89 2.27 4.37; O14 -1.65 -2.58 1.44; Ru(s) -1.55 -0.81 0.16; Ru(s) 1.27 -0.84 0.07; Ru(s) -0.18 1.61 0.05; Ru(s) -2.90 1.51 0.01; Ru(s) -4.35 -0.82 0.02; Ru(s) -2.97 -3.22 0.05; Ru(s) -0.19 -3.23 0.07"}}, "run_times": ["a search for a fragment's poses with the learned potential PET-MAD (77 atoms): 705 s on 16 vCPUs (AMD EPYC).", "a search for a step's saddles with the learned potential PET-MAD (78 atoms): 1,406 s on 16 vCPUs (AMD EPYC).", "rev-vdW-DF2 search for a saddle and its ends in our DFT code, with the learned potential PET-MAD choosing the steps, 2 runs (78 atoms): 430 to 1,214 s each on 16 vCPUs (AMD EPYC).", "rev-vdW-DF2 relaxation of a slab in our DFT code (64 atoms): 29 s on 16 vCPUs (AMD EPYC).", "rev-vdW-DF2 single point on a slab in our DFT code, with a search for lower electronic states, 3 runs (64 to 78 atoms): 18 to 395 s each on 16 vCPUs (AMD EPYC).", "r²SCAN+rVV10 single point on a slab in our DFT code, with a search for lower electronic states, 2 runs (64 to 78 atoms): 115 to 186 s each on 16 vCPUs (AMD EPYC).", "optB88-vdW single point on a slab in our DFT code, with a search for lower electronic states, 2 runs (64 to 78 atoms): 35 to 72 s each on 16 vCPUs (AMD EPYC).", "RPBE single point on a slab in our DFT code, with a search for lower electronic states, 2 runs (64 to 78 atoms): 31 to 59 s each on 16 vCPUs (AMD EPYC).", "searches for saddles and their ends with a learned potential, and not DFT (78 atoms): 12 s on one shared H100.", "rev-vdW-DF2 force constants of an adsorbate by finite differences in our DFT code, 3 runs (78 atoms): 475 to 733 s each on 16 vCPUs (AMD EPYC)."]}